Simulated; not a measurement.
{"formula": "K6MnSe4", "space_group": "P6_3mc", "property": "orbital make-up of the electronic states", "method": {"name": "r²SCAN+rVV10, with Löwdin's projections of the states", "program": "our DFT code", "known_error": "In our tests on 61 crystals, our DFT code and VASP agreed within 0.05 eV on a centre and 1 point on a share nine times in ten, but another choice of orbitals often changes a share by 10 to 60% of itself, and typically moves a centre by 0.1 eV, or by 0.3 for an early metal's d and 0.7 for a metal's p."}, "notes": ["Our DFT code projects the states on free atoms' orbitals, made orthogonal by Löwdin's method, and our own script averages over energy, so counts and shares are approximate.", "A shell's centre is the mean energy of the middle 80% of its filled states, over all its element's atoms, and its marks are the means around their 10% and 90% points. Its count includes its share of the bonds, so a formally empty shell has one too.", "Energies are from the valence-band top, and states are counted down to −12 eV, or −17 for K 3p and Se 4p. A shell may have gaps between its marks, so its centre is a mean and needn't be a level. Weight in a distant band can pull a mark far out, and the centre too.", "The shares of the highest filled and the lowest empty state are means over any states that are degenerate with them. Those within 0.3 eV can differ, since a flatter band nearby can outweigh that state.", "These states are calculated without spin–orbit coupling, which would split Se 4p.", "The remaining notes are on the crystal's structure and ground state.", "Without a U, the gap in r²SCAN+rVV10 of a compound with moments on an open d shell can be several times too narrow.", "r²SCAN+rVV10 can choose the wrong magnetic order, or give one to a crystal that really has none."], "caution": "Some of these results are doubtful; see the notes after them.", "values": {"filled_shells": {"K 3p": {"electrons_per_atom": 6.0, "centre_eV": -13.82, "lower_mark_eV": -14.0, "upper_mark_eV": -13.6}, "Mn 3d": {"electrons_per_atom": 5.4, "centre_eV": -2.24, "lower_mark_eV": -2.8, "upper_mark_eV": -0.3}, "Se 4p": {"electrons_per_atom": 5.3, "centre_eV": -1.29, "lower_mark_eV": -2.5, "upper_mark_eV": -0.5}}, "shares_within_0.3_eV_of_the_valence_band_top_percent": {"Se 4p": 69, "Mn 3d": 24, "the rest": 7}, "shares_within_0.3_eV_of_the_conduction_band_bottom_percent": {"Se 4p": 5, "Mn 3d": 2, "the rest": 93}, "shares_of_the_highest_filled_state_percent": {"Se 4p": 74, "Mn 3d": 21, "the rest": 5}, "shares_of_the_lowest_empty_state_percent": {"Se 4p": 1, "the rest": 99}}, "structure": {"cell": {"a": 10.207, "c": 7.835}, "sites": [["K", "6c", 0.1472, 0.8528, 0], ["K", "6c", 0.4732, 0.5268, 0.3186], ["Mn", "2b", "1/3", "2/3", 0.7016], ["Se", "2b", "1/3", "2/3", 0.0299], ["Se", "6c", 0.1948, 0.8052, 0.601]], "relaxed_in": "r²SCAN+rVV10", "starting_structure": "a measured one from the Crystallography Open Database"}, "ground_state": {"method": "r²SCAN+rVV10", "program": "our DFT code", "energy_above_hull_meV_per_atom": 0, "magnetic_order": "antiferromagnetic"}, "notes_on_the_results": {"notes": ["The highest energy at which K 3p holds most of the states is −13.60 eV, and the next band begins 1.90 eV above that.", "The rest of the states lies in shells that aren't named, such as most elements' outer s, or in no orbital, as between the atoms. At the conduction-band bottom it is so large that the named shells are a poor description. Most metals' empty p shells aren't projected on, so their neighbours' counts and shares take in part of that weight.", "The remaining notes are on the crystal's structure and ground state.", "The spins lie 7.1 Å or more apart and hardly couple, so they would be paramagnetic at all but the lowest temperatures."]}, "run_times": {"this_property": ["Our DFT code, r²SCAN+rVV10 single point with density of states (22 atoms, 36 k-points, 7×7×7 k-mesh for the density of states, spin-polarised): 4.7 min on 16 vCPUs (AMD EPYC)."]}}